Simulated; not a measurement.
{"series": "Capture at the levels of Mo_Ti in rutile TiO₂", "what_changes": "the charge", "about": "These values are gathered from the members' own records, and the series may have further members that aren't given here. A pair of members is compared in the methods that have both. The methods disagree on it if two put it in opposite orders, each by more than any stated margin, and it's otherwise too close to tell if one is within that margin. Signs are counted likewise. A percentage is null where the mean size is within the margin. Agreement between methods doesn't show that they're right.", "quantities": [{"quantity": "the level above the valence band, in eV", "methods_and_checks": ["DFT, in supercells of 120 to 224 sites, with the screened hybrid HSE06, r²SCAN with 1/ε∞ of exact exchange (DD-r²SCAN), the middle-range hybrid HISS and plain r²SCAN. Each has its own band edges and its own curves, along the line between the two charges' minima. A small v is a vacancy. HSE06's levels passed their lab check, missing 55 measured ones, mostly in Si, Ge and GaN, by 0.13 eV on average (10% of the gap), while HISS's and r²SCAN's failed it. HSE06's differences within a host missed by 0.14 eV, nearly their own mean size, its only three in oxides were about 0.4 eV too shallow, and no gate oxide or silicon nitride was checked."], "members": [{"member": "(+2/+1)", "note": "Its own record has further notes.", "HSE06": 2.24, "DD-r²SCAN": 2.24, "HISS": 2.42, "r²SCAN": 1.68}, {"member": "(+1/0)", "note": "Its own record has further notes.", "HSE06": 2.55, "DD-r²SCAN": 2.52, "HISS": 2.83, "r²SCAN": 1.89}, {"member": "(0/-1)", "note": "Its own record has further notes.", "HSE06": 2.77, "DD-r²SCAN": 2.74, "HISS": 3.24, "r²SCAN": 2.01}], "agreement": {"margin": 0.03, "all methods": {"on_each_member's_sign": {"agree": 3, "disagree": 0}, "on_each_pair's_order": {"agree": 3, "disagree": 0}}, "DD-r²SCAN against HSE06": {"on_each_member's_sign": {"agree": 3, "disagree": 0}, "on_each_pair's_order": {"agree": 3, "disagree": 0}, "mean_difference": -0.02, "mean_absolute_difference_as_percent_of_the_mean_size": 0.8, "mean_absolute_difference_in_changes_between_members_as_percent_of_their_mean_size": 5.7}, "HISS against HSE06": {"on_each_member's_sign": {"agree": 3, "disagree": 0}, "on_each_pair's_order": {"agree": 3, "disagree": 0}, "mean_difference": 0.31, "mean_absolute_difference_as_percent_of_the_mean_size": 12.3, "mean_absolute_difference_in_changes_between_members_as_percent_of_their_mean_size": 54.7}, "r²SCAN against HSE06": {"on_each_member's_sign": {"agree": 3, "disagree": 0}, "on_each_pair's_order": {"agree": 3, "disagree": 0}, "mean_difference": -0.66, "mean_absolute_difference_as_percent_of_the_mean_size": 26.2, "mean_absolute_difference_in_changes_between_members_as_percent_of_their_mean_size": 37.7}}}, {"quantity": "the mean of the two charges' relaxation energies, in eV", "methods_and_checks": ["DFT, in supercells of 120 to 224 sites, with the screened hybrid HSE06, r²SCAN with 1/ε∞ of exact exchange (DD-r²SCAN), the middle-range hybrid HISS and plain r²SCAN. Each has its own band edges and its own curves, along the line between the two charges' minima. A small v is a vacancy. These missed their lab check: 20 in HSE06, mostly in GaN, were too large by 0.17 eV on average (53% of their mean), as an offset and not a factor, though changes within a host were good to 28%."], "members": [{"member": "(+2/+1)", "note": "Its own record has further notes. r²SCAN's rests on an extended curve.", "HSE06": 1.08, "HISS": 1.19, "r²SCAN": 0.86}, {"member": "(+1/0)", "note": "Its own record has further notes. r²SCAN's rests on an extended curve.", "HSE06": 0.89, "DD-r²SCAN": 0.85, "r²SCAN": 0.62}, {"member": "(0/-1)", "note": "Its own record has further notes.", "HSE06": 0.71, "DD-r²SCAN": 0.68, "HISS": 0.88, "r²SCAN": 0.49}]}, {"quantity": "the classical barrier to capturing an electron, in eV, where the level is in the gap and the curves give one under 2.5", "methods_and_checks": ["DFT, in supercells of 120 to 224 sites, with the screened hybrid HSE06, r²SCAN with 1/ε∞ of exact exchange (DD-r²SCAN), the middle-range hybrid HISS and plain r²SCAN. Each has its own band edges and its own curves, along the line between the two charges' minima. A small v is a vacancy. These missed their lab check: half of 16 in HSE06 were 0.12 to 2.3 eV where the measured activation energy is under 0.09, so a high one doesn't show that the real capture is slow."], "members": [{"member": "(+2/+1)", "note": "Its own record has further notes. HSE06's, DD-r²SCAN's, HISS's and r²SCAN's rest on an extended curve.", "HSE06": 0.0, "DD-r²SCAN": 0.01, "HISS": 0.06, "r²SCAN": 0.03}, {"member": "(+1/0)", "note": "Its own record has further notes. DD-r²SCAN's, HISS's and r²SCAN's rest on an extended curve.", "HSE06": 0.0, "DD-r²SCAN": 0.01, "HISS": 0.02, "r²SCAN": 0.03}, {"member": "(0/-1)", "note": "Its own record has further notes. DD-r²SCAN's and HISS's rest on an extended curve.", "HSE06": 0.0, "DD-r²SCAN": 0.0, "HISS": 0.0, "r²SCAN": 0.04}], "agreement": {"margin": 0.03, "all methods": {"on_each_member's_sign": {"agree": 0, "disagree": 0, "too_close_to_tell": 3}, "on_each_pair's_order": {"agree": 0, "disagree": 0, "too_close_to_tell": 3}}, "DD-r²SCAN against HSE06": {"on_each_member's_sign": {"agree": 0, "disagree": 0, "too_close_to_tell": 3}, "on_each_pair's_order": {"agree": 0, "disagree": 0, "too_close_to_tell": 3}, "mean_difference": 0.00667, "mean_absolute_difference_as_percent_of_the_mean_size": null, "mean_absolute_difference_in_changes_between_members_as_percent_of_their_mean_size": null}, "HISS against HSE06": {"on_each_member's_sign": {"agree": 0, "disagree": 0, "too_close_to_tell": 3}, "on_each_pair's_order": {"agree": 0, "disagree": 0, "too_close_to_tell": 3}, "mean_difference": 0.0267, "mean_absolute_difference_as_percent_of_the_mean_size": null, "mean_absolute_difference_in_changes_between_members_as_percent_of_their_mean_size": null}, "r²SCAN against HSE06": {"on_each_member's_sign": {"agree": 0, "disagree": 0, "too_close_to_tell": 3}, "on_each_pair's_order": {"agree": 0, "disagree": 0, "too_close_to_tell": 3}, "mean_difference": 0.0333, "mean_absolute_difference_as_percent_of_the_mean_size": null, "mean_absolute_difference_in_changes_between_members_as_percent_of_their_mean_size": null}}}, {"quantity": "the classical barrier to capturing a hole, in eV, where the level is in the gap and the curves give one under 2.5", "methods_and_checks": ["DFT, in supercells of 120 to 224 sites, with the screened hybrid HSE06, r²SCAN with 1/ε∞ of exact exchange (DD-r²SCAN), the middle-range hybrid HISS and plain r²SCAN. Each has its own band edges and its own curves, along the line between the two charges' minima. A small v is a vacancy. These missed their lab check: half of 16 in HSE06 were 0.12 to 2.3 eV where the measured activation energy is under 0.09, so a high one doesn't show that the real capture is slow."], "members": [{"member": "(+2/+1)", "note": "Its own record has further notes."}, {"member": "(+1/0)", "note": "Its own record has further notes."}, {"member": "(0/-1)", "note": "Its own record has further notes. HSE06's, DD-r²SCAN's, HISS's and r²SCAN's rest on an extended curve."}]}]}